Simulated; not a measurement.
{"formula": "LaCrO3", "space_group": "Pnma", "property": "magnetic ordering temperature, exchange couplings and magnons", "method": {"name": "r²SCAN linear response, with a classical Monte Carlo", "program": "The DFT code and UppASD 6.0.2"}, "notes": ["The spins are turned slightly, with all the electrons free to relax, and the energy is mapped on E = −Σ J e·e over pairs of unit vectors, so a positive J favours parallel spins.", "The magnons are from linear spin-wave theory without anisotropy.", "The response leaves out the U with which the crystal was relaxed.", "The Curie–Weiss temperature is much rougher than an ordering temperature, and can have the wrong sign where couplings compete.", "A coupling's neighbours are the number of such pairs that an atom of its first site has, on average.", "With the same couplings, quantum spins S would have mean-field and Curie–Weiss temperatures (S + 1)/S times as large as these classical ones.", "The remaining notes are on the crystal's structure and ground state.", "In our tests on oxides, the gap in r²SCAN with a U missed measured ones by 0.5 eV on average, and was about as often too wide as too narrow.", "r²SCAN+U can choose the wrong magnetic order, or give one to a crystal that really has none."], "values": {"neel_temperature_K": 203, "mean_field_temperature_K": 285, "curie_weiss_temperature_K": -309, "model_keeps_the_order": true, "magnon_bandwidth_meV": 51, "fastest_magnon_speed_km_per_s": 18, "mean_spins_with_what_they_induce_μB": {"Cr": 2.93}, "chief_couplings": [{"pair": "Cr–Cr", "distance_Å": 3.89, "neighbours": 6, "spins": "opposed", "J_meV": -12.8}, {"pair": "Cr–Cr", "distance_Å": 5.5, "neighbours": 10, "spins": "parallel", "J_meV": {"from": -0.43, "to": -0.32}}, {"pair": "Cr–Cr", "distance_Å": 7.78, "neighbours": 6, "spins": "parallel", "J_meV": 0.17}]}, "measured": ["The measured magnetic order is antiferromagnetic, in a G-type pattern, by neutron diffraction under pressure, on a powder (Zhou et al., Physical Review Letters, 2011).", "The measured Néel temperature is about 290 K, from the magnetisation, on a polycrystal (Tiwari et al., arXiv:1403.3784, 2014).", "A real order can be non-collinear, or repeat over a longer distance than any of the few arrangements that are calculated.", "Measured: Curie-Weiss temperature -576 K (perovskite).", "Measured: Curie-Weiss temperature -600 K.", "Measured: Néel temperature 290 K (perovskite).", "Measured: Néel temperature 282 K (Cr sublattice ordering)."], "structure": {"cell": {"a": 5.498, "b": 7.775, "c": 5.518}, "sites": [["La", "4c", 0.024, 0.25, 0.4949], ["Cr", "4a", 0, 0, 0], ["O", "4c", 0.4903, 0.25, 0.5688], ["O", "8d", 0.2222, 0.5367, 0.7225]], "relaxed_in": "r²SCAN+U (U = 1 eV on Cr)", "starting_structure": "a measured one from the Crystallography Open Database"}, "ground_state": {"method": "r²SCAN+U", "program": "dft", "energy_above_hull_meV_per_atom": 0, "magnetic_order": "antiferromagnetic"}, "notes_on_the_results": {"notes": ["In this calculation it is an insulator.", "All of one atom's couplings add up to: Cr +73.8 meV. In such a sum each counts as positive where it favours this order. The model fades them out between 7 and 14 Å, and each sum is of the faded ones, though the chief couplings are given whole. In the model, parallel spins lie 77 meV per spin above this order, with the structure held.", "In the model this order is stable against every small turn, so no spiral, canting or other order lies lower.", "The response is on a k-mesh of 72 points, with a smearing of 0.05 eV.", "For Cr, Mn, Fe and Ni, r²SCAN's couplings are usually too strong (judging by Alaei et al., arXiv:2504.15764). Classical spins order too low, which partly hides that in the temperature."]}, "run_times": {"this_property": ["r²SCAN single point (20 atoms, 72 k-points, spin-polarised, light settings): 12 s on 16 vCPUs (Intel Xeon).", "r²SCAN single point with exchange couplings (20 atoms, 72 k-points, spin-polarised): 88 s on 16 vCPUs (Intel Xeon).", "UppASD, classical Heisenberg Monte Carlo temperature scan with the model's ground state and spin waves (4 spins and 356 couplings per cell, supercells of some thousands of spins): 93 s on 2 vCPUs (AMD EPYC).", "Together these used 30 vCPU-minutes."]}}